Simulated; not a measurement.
{"formula": "NaZnFe2(PO4)3", "space_group": "P2_12_12_1", "property": "magnetic ground state among collinear orders", "method": {"name": "r²SCAN+U (U = 2.5 eV on Fe)", "program": "dft", "known_error": "On oxides and halides with a U in our tests, it told rightly whether a magnet has a net moment or is an antiferromagnet in 158 of 184, missed measured ordered moments by 0.3 μB on average, and gave an order to 10 of 11 that really have none. Its competing phases and elements may have used any of our builds. Put on one zero, their energies agreed within 0.13 meV per atom in nine of ten, but about one magnetic run in fifty ended in another state."}, "notes": ["The moments are spins alone, and a site's is that within a sphere whose radius is about 0.4 of its atom's shortest bond.", "A label such as Fe1 counts that element's sites, in the structure's order.", "In our tests on oxides, the gap in r²SCAN with a U missed measured ones by 0.5 eV on average, and was about as often too wide as too narrow."], "caution": "Some of these results are doubtful; see the notes after them.", "structure": {"cell": {"a": 5.113, "b": 12.178, "c": 15.008}, "sites": [["Na", "4a", 0.0451, 0.0221, 0.2107], ["Zn", "4a", 0.0722, 0.2923, 0.7422], ["Fe", "4a", 0.0079, 0.2872, 0.1385], ["Fe", "4a", 0.2414, 0.919, 0.008], ["P", "4a", 0.0134, 0.5429, 0.6594], ["P", "4a", 0.021, 0.364, 0.9231], ["P", "4a", 0.0971, 0.2614, 0.3661], ["O", "4a", 0.0106, 0.3107, 0.014], ["O", "4a", 0.0228, 0.0084, 0.939], ["O", "4a", 0.0365, 0.8693, 0.1045], ["O", "4a", 0.0372, 0.7208, 0.2209], ["O", "4a", 0.0442, 0.9471, 0.7789], ["O", "4a", 0.0415, 0.9867, 0.5718], ["O", "4a", 0.0508, 0.175, 0.4398], ["O", "4a", 0.1143, 0.7181, 0.8508], ["O", "4a", 0.1772, 0.1385, 0.8194], ["O", "4a", 0.1773, 0.8087, 0.6418], ["O", "4a", 0.203, 0.4182, 0.1748], ["O", "4a", 0.2124, 0.6484, 0.3765]], "relaxed_in": "r²SCAN+U (U = 2.5 eV on Fe)", "starting_structure": "a measured one from the Crystallography Open Database"}, "values": {"magnetic_order": "ferrimagnetic", "kind_of_order_is_decided_in_this_method": true, "net_moment_μB_per_formula_unit": 0.0, "site_moments_μB": {"Fe1": 3.97, "Fe2": -3.85, "O1": 0.1, "O2": -0.12, "O3": -0.1, "O6": -0.1, "O7": -0.11, "O9": 0.06, "O10": 0.08, "O11": 0.08, "O12": 0.06}, "list_of_orders": [{"order": "the ground state's order (spins opposed in all of the Fe1–Fe2 pairs at 4.41 Å, none of the Fe2–Fe2 pairs at 4.85 Å and all of the Fe1–Fe2 pairs at 5.69 Å)", "energy_meV_per_magnetic_atom": -12.1}, {"order": "spins opposed in all of the Fe1–Fe2 pairs at 4.41 Å, all of the Fe2–Fe2 pairs at 4.85 Å and half of the Fe1–Fe2 pairs at 5.69 Å", "energy_meV_per_magnetic_atom": -11.9}, {"order": "spins opposed in all of the Fe1–Fe2 pairs at 4.41 Å, half of the Fe2–Fe2 pairs at 4.85 Å and half of the Fe1–Fe2 pairs at 5.69 Å", "energy_meV_per_magnetic_atom": -10.9}, {"order": "parallel spins", "energy_meV_per_magnetic_atom": 0}]}, "ground_state": {"method": "r²SCAN+U", "program": "dft", "energy_above_hull_meV_per_atom": 6}, "notes_on_the_results": {"notes": ["By their coarse meshes of k-points, the list's energies can be several meV off.", "Spins are opposed in all of the Fe1–Fe2 pairs at 4.41 Å and in none of the Fe2–Fe2 pairs at 4.85 Å.", "This is the lowest state found from 46 collinear starts. The list's distances and energies, per Fe, are from rougher runs with fewer k-points, on the structure relaxed from parallel spins. With the full k-points, and relaxed only where that promised a gain, this state lies 12.1 meV per Fe below parallel spins. Relaxing this order promised next to no gain, so its structure is the one to which the parallel start relaxed. The list leaves out further states, from −10.4 up."]}}